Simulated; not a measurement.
{"formula": "TmPdZn", "space_group": "P-62m", "property": "optical response and colour of a metal", "method": {"name": "r²SCAN", "program": "our DFT code", "known_error": "In our tests on 21 metals, its reflectance near 633 nm missed the measured one by 4 percentage points in the median, but by 19 to 28 in copper, TiN and AuAl₂, and in an earlier test by 38 in VN."}, "notes": ["The spectrum is that of independent particles, without local fields or spin–orbit coupling. The free electrons' damping isn't calculated, but taken as 0.1 eV. The transitions between bands are smeared by 0.1 eV, and their lifetimes, which would smooth peaks and dips, are left out.", "A reflectance is a flat surface's at normal incidence, and the colour is that of its mirror reflection in daylight. They and ε are means over polarisations. The film is free-standing and has that mean ε, and the sunlight is AM1.5G. The sphere is far smaller than the wavelength, and a value for a range is a mean over photon energy. The dip is the lowest clear local minimum from 390 to 750 nm, and its place is only rough.", "The 4f electrons of Tm are held in the core, so every transition from or to them is missing.", "The lowest plasmon is taken as the first energy at which ε₁ rises through zero with an ε₂ under 2, or under 5 if that zero is sharp. The strongest peak of energy loss can lie far higher. Over 8 eV ε₁ often grazes zero, so the plasmon can be many eV wide, and another zero could have counted. Its energy hasn't been tested against measurement.", "The remaining notes are on the crystal's structure and ground state.", "A real form can lie above another if it is made at high pressure or temperature. DFT can also misrank two forms, as r²SCAN puts rutile above anatase, and hcp Co above bcc.", "Tm is calculated as trivalent, with its 4f electrons held in the core, so their moment and levels are left out. Its PAW file is pslibrary's, regenerated with an added f projector that was set by agreement with VASP."], "caution": "The crystal's structure or ground state is in some doubt; see the notes after the results.", "values": {"unscreened_plasma_energy_of_free_electrons_eV": 3.99, "least_unscreened_plasma_energy_over_polarisations_eV": 3.42, "polarisation_of_plasmon_and_onset": "along c", "lowest_plasmon_eV": 13.02, "interband_onset_eV": null, "reflectance_percent": {"450 nm": 48, "550 nm": 53, "633 nm": 64, "650 nm": 64}, "permittivity_at_633_nm": {"ε1": -8.8, "ε2": 12}, "dip_in_reflectance": {"wavelength_nm": 510, "reflectance_percent": 45}, "interband_ε2": {"0.5 eV": 125, "0.75 eV": 78, "1 eV": 35, "1.25 eV": 28, "1.5 eV": 18, "2 eV": 11, "3 eV": 10, "5 eV": 5.5}, "plasmonic_quality_−ε1/ε2_at_633_nm": 0.71, "colour_CIELAB": {"L*": 79, "a*": 8, "b*": 7, "C*": 10}, "sunlight_absorbed_by_an_opaque_piece_percent": 34, "daylight_through_a_10_nm_film_percent": 39, "width_of_hyperbolic_range_eV": 0.0, "absorption_of_a_small_sphere_in_water_um2_per_um3": {"400 to 700 nm": 24, "700 to 1350 nm": 4.6}, "mean_interband_ε2_from_800_to_2500_nm": 51}, "structure": {"cell": {"a": 7.178, "c": 3.777}, "sites": [["Tm", "3f", 0.4039, 0, 0], ["Pd", "1a", 0, 0, 0], ["Pd", "2d", "1/3", "2/3", 0.5], ["Zn", "3g", 0.7469, 0, 0.5]], "relaxed_in": "r²SCAN", "starting_structure": "a calculated one from the Materials Project"}, "ground_state": {"method": "r²SCAN", "program": "our DFT code", "energy_above_hull_meV_per_atom": 15, "magnetic_order_without_4f_moments": "none"}, "notes_on_the_results": {"notes": ["The free electrons' plasma energy is 3.99 eV (3.4 across c and 4.9 along c). The plasmon is given for light polarised along c, where the crystal conducts best. With the transitions between bands, the lowest plasmon lies at 13.02 eV, where that polarisation's ε₁ rises through zero and ε₂, with the free electrons' part, is 1.0.", "For light polarised along c, the ε₂ of the transitions between bands is already over 1 at 0.3 eV, the lowest energy that is looked at, so no onset is given. A clear window, in which it stays under 1 just above the plasmon, is looked for only where the plasmon lies under 5 eV.", "Between 0.5 and 5 eV, a small sphere of it in water absorbs with its most prominent peak at 2.32 eV, where its cross-section for each volume is 28 μm² per μm³ and ε is −2.6 + 8.5i for the polarisation that absorbs most. By 5 eV that cross-section has risen further, to 81. The sphere's plasmon needs ε₁ near −3.5 and a small ε₂.", "The remaining notes are on the crystal's structure and ground state.", "The crystal lies 15 meV per atom above another structure of this formula, one from the Materials Project in space group Pnma."]}, "run_times": {"this_property": ["Our DFT code, r²SCAN single point with independent-particle optics (9 atoms, 432 k-points, 80 empty bands, k·p interpolation between the k-points): 87 min on 4 vCPUs (AMD EPYC)."]}}